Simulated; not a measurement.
{"formula": "KYHgSe3", "space_group": "Cmcm", "property": "orbital make-up of the electronic states", "method": {"name": "r²SCAN+rVV10, with Löwdin's projections of the states", "program": "our DFT code", "known_error": "In our tests on 61 crystals, our DFT code and VASP agreed within 0.05 eV on a centre and 1 point on a share nine times in ten, but another choice of orbitals often changes a share by 10 to 60% of itself, and typically moves a centre by 0.1 eV, or by 0.3 for an early metal's d and 0.7 for a metal's p."}, "notes": ["Our DFT code projects the states on free atoms' orbitals, made orthogonal by Löwdin's method, and our own script averages over energy, so counts and shares are approximate.", "A shell's centre is the mean energy of the middle 80% of its filled states, over all its element's atoms, and its marks are the means around their 10% and 90% points. Its count includes its share of the bonds, so a formally empty shell has one too.", "Energies are from the valence-band top, and states are counted down to −17 eV. A shell may have gaps between its marks, so its centre is a mean and needn't be a level. Weight in a distant band can pull a mark far out, and the centre too.", "The shares of the highest filled and the lowest empty state are means over any states that are degenerate with them. Those within 0.3 eV can differ, since a flatter band nearby can outweigh that state.", "The d shell of Y is wide enough to take in part of the neighbours' states, so its weight in the filled states can be too high.", "These states are calculated without spin–orbit coupling, which would split Hg 5d and Se 4p.", "The remaining notes are on the crystal's structure and ground state.", "The gap in r²SCAN+rVV10 is typically 20 to 30% too narrow, by our tests.", "With spin–orbit coupling a gap in r²SCAN+rVV10 is usually too narrow, so it needn't be nearer the real one than the gap without."], "caution": "Some of these results are doubtful; see the notes after them.", "values": {"filled_shells": {"K 3p": {"electrons_per_atom": 6.0, "centre_eV": -13.57, "lower_mark_eV": -13.7, "upper_mark_eV": -13.4}, "Y 4d": {"electrons_per_atom": 1.8, "centre_eV": null, "lower_mark_eV": null, "upper_mark_eV": -1.1}, "Hg 5d": {"electrons_per_atom": 9.9, "centre_eV": -6.84, "lower_mark_eV": -7.0, "upper_mark_eV": -5.9}, "Se 4p": {"electrons_per_atom": 4.9, "centre_eV": -1.83, "lower_mark_eV": -4.2, "upper_mark_eV": -0.6}}, "shares_within_0.3_eV_of_the_valence_band_top_percent": {"Se 4p": 93, "Hg 5d": 4, "Y 4d": 2, "the rest": 2}, "shares_within_0.3_eV_of_the_conduction_band_bottom_percent": {"Se 4p": 33, "Y 4d": 4, "the rest": 63}, "shares_of_the_highest_filled_state_percent": {"Se 4p": 95, "Hg 5d": 4, "the rest": 1}, "shares_of_the_lowest_empty_state_percent": {"Se 4p": 28, "Y 4d": 3, "the rest": 69}}, "structure": {"cell": {"a": 4.201, "b": 14.551, "c": 11.001}, "sites": [["K", "4c", 0, 0.2518, 0.25], ["Y", "4a", 0, 0, 0], ["Hg", "4c", 0, 0.5457, 0.25], ["Se", "4c", 0, 0.9272, 0.25], ["Se", "8f", 0, 0.367, 0.5449]], "relaxed_in": "r²SCAN+rVV10", "starting_structure": "a calculated one from the Open Quantum Materials Database"}, "ground_state": {"method": "r²SCAN+rVV10", "program": "our DFT code", "energy_above_hull_meV_per_atom": 41, "magnetic_order": "none"}, "notes_on_the_results": {"notes": ["Part of Y 4d lies far down, among the s bands, which pull its lower mark down to −11.0 eV, and can pull its centre too, which comes out at −3.03 eV, so neither is given as a value.", "The highest energy at which K 3p holds most of the states is −13.47 eV, and the next band begins 0.45 eV above that.", "The rest of the states lies in shells that aren't named, such as most elements' outer s, or in no orbital, as between the atoms. At the conduction-band bottom it is so large that the named shells are a poor description. Most metals' empty p shells aren't projected on, so their neighbours' counts and shares take in part of that weight."]}, "run_times": {"this_property": ["Our DFT code, r²SCAN+rVV10 single point with density of states (12 atoms, 108 k-points, 980-point k-mesh for the density of states): 80 s on 16 vCPUs (Intel Xeon)."]}}